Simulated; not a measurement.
{"formula": "(NH4)2Be2NiF8·6H2O", "space_group": "P2_1/c", "property": "effective masses", "method": {"name": "r²SCAN+U+rVV10 without spin–orbit coupling or phonons, as the bare bands' conductivity masses, averaged over each edge's carriers at 300 K", "program": "The DFT code and BoltzTraP2 26.3.1"}, "notes": ["A carrier's mass is the harmonic mean over directions.", "The distance to the next band is the least at one k-point, among the states within 0.1 eV of the edge.", "A density-of-states mass is that of one band with both spins which would hold as many carriers.", "The moments are held in their order, which a real crystal may have lost at 300 K. Another order, even of nearly the same energy, can halve or double a heavy mass.", "Values are capped at 50 mₑ. A heavier mass is only rough, and the interpolation's noise can make it far too light.", "These masses can depend strongly on the U, and with the same U two codes differed by a quarter in one of our tests. Real carriers in such a crystal may hop as small polarons, which are left out.", "Coordinates of k are in the reciprocal axes of the conventional cell.", "The remaining notes are on the crystal's structure and ground state.", "In our tests on five chlorides and bromides, the gap in r²SCAN with a U was up to 1.5 eV too narrow. We have tested no fluoride, whose gap may be several eV too narrow.", "r²SCAN+U+rVV10 can choose the wrong magnetic order, or give one to a crystal that really has none."], "caution": "Some of these results are doubtful; see the notes after them.", "values": {"electron_mass_mₑ": "over 50", "electron_masses_by_direction_mₑ": {"along b": 28, "at 3° from c": 46, "at 3° from the normal to the bc plane": "over 50"}, "electron_density_of_states_mass_mₑ": 15, "effective_density_of_conduction_states_at_300_K_per_cm3": 1.4e+21, "conduction_bottom_at": "Γ", "distance_to_the_next_conduction_band_of_its_spin_eV": 0.0, "distance_to_the_conduction_bottom_of_the_other_spin_eV": 0.2, "hole_mass_mₑ": 20, "hole_masses_by_direction_mₑ": {"along a": 6.8, "along b": "over 50", "normal to the ab plane": "over 50"}, "hole_density_of_states_mass_mₑ": 10, "effective_density_of_valence_states_at_300_K_per_cm3": 7.9e+20, "valence_top_at": "zone-boundary point k = (0.5, 0, 0)", "distance_to_the_next_valence_band_of_its_spin_eV": 0.0, "distance_to_the_valence_top_of_the_other_spin_eV": 0.37}, "structure": {"cell": {"a": 5.924, "b": 12.428, "c": 9.154, "beta": 107.33}, "sites": [["N", "4e", 0.3898, 0.1399, 0.6369], ["H", "4e", 0.0362, 0.1795, 0.8606], ["H", "4e", 0.0442, 0.5925, 0.769], ["H", "4e", 0.1082, 0.1319, 0.2441], ["H", "4e", 0.2444, 0.1621, 0.5483], ["H", "4e", 0.3395, 0.0944, 0.2075], ["H", "4e", 0.3379, 0.6458, 0.539], ["H", "4e", 0.3522, 0.5586, 0.4184], ["H", "4e", 0.356, 0.0685, 0.6838], ["H", "4e", 0.4323, 0.1979, 0.7207], ["H", "4e", 0.5311, 0.1272, 0.5954], ["Be", "4e", 0.2415, 0.6407, 0.0977], ["Ni", "2a", 0, 0, 0], ["O", "4e", 0.0544, 0.1039, 0.8371], ["O", "4e", 0.173, 0.1129, 0.1611], ["O", "4e", 0.3157, 0.5688, 0.5148], ["F", "4e", 0.0035, 0.6841, 0.1141], ["F", "4e", 0.2065, 0.5782, 0.9471], ["F", "4e", 0.3625, 0.5662, 0.2349], ["F", "4e", 0.4155, 0.7346, 0.1029]], "relaxed_in": "r²SCAN+U+rVV10 (U = 2.4 eV on Ni)", "starting_structure": "a calculated one from the Materials Project"}, "ground_state": {"method": "r²SCAN+U+rVV10", "program": "dft", "energy_above_hull_meV_per_atom": 0, "magnetic_order": "ferromagnetic", "kind_of_order_is_decided_in_this_method": false}, "notes_on_the_results": {"notes": ["Electrons, whose edge lies at Γ: 28.4 mₑ along b, 45.5 at 3° from c and 390 at 3° from the normal to the bc plane, with a harmonic mean of 50. Their density-of-states mass, that of one band with both spins which would hold as many carriers as all their valleys do, is 14.7 mₑ. At the edge's own wavevector, the next band of its spin lies 0.06 eV higher. Among the states within 0.1 eV of the edge, that vertical distance falls to zero. The other spin's edge lies about 0.20 eV higher.", "Holes, whose edge lies at the zone-boundary point k = (0.5, 0, 0): 6.80 mₑ along a, 710 along b and 870 normal to the ab plane, with a harmonic mean of 20.0. Their density-of-states mass, that of one band with both spins which would hold as many carriers as all their valleys do, is 10.0 mₑ. At the edge's own wavevector, the next band of its spin lies 0.01 eV lower. Among the states within 0.1 eV of the edge, that vertical distance falls to zero. The other spin's edge lies about 0.37 eV lower.", "The interpolation failed our checks on a uniform k-mesh of 108 points, so these masses are from one of 240, with any finer points near the band edges.", "The remaining notes are on the crystal's structure and ground state.", "The magnetic order is undecided, since the lowest states are too close to rank with confidence."], "on_the_method": {"known_error": "We have no test on magnets or on crystals of molecules or on bands as narrow as its electrons' and holes', whose masses depend strongly on the functional and the U, and whose real carriers often hop as small polarons."}}, "run_times": {"this_property": ["r²SCAN+U+rVV10 single point with band energies, 17 runs (78 atoms, 60 k-points, spin-polarised): from 36 s (bands at 38 k-points) to 7.2 min (bands at 160 k-points) on 16 vCPUs, summing to 54 min.", "BoltzTraP2, band interpolation and Boltzmann transport, 2 runs (78 atoms, 12 bands): 5 s (120 irreducible k-points) and 8 s (510 irreducible k-points) on 4 vCPUs (AMD EPYC).", "Together these used 14 vCPU-hours."]}}